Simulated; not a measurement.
{"material": "amorphous H₄₀N₃₀Si₃₀ at 2.188 g/cm³", "nominal_atomic_percent": {"H": 40.0, "N": 30.0, "Si": 30.0}, "how_its_cells_were_made": "Learned potentials (NEPs) cooled 6 melts of about 140 atoms (starting temperature 3500 to 4000 K) at 8 to 31 K/ps, at the stated density. Of several coolings of each, the amorphous one of lowest energy was annealed by the learned potential PET-MAD. The amorphous ones were 6 from the NEP fitted to PBEsol. VASP, in r²SCAN+rVV10 without spin, then relaxed each glass's atoms at 0 K. Springs hindered gas molecules from forming while it was hot. The density is an input. So fast a quench leaves far more dangling bonds than a real film has, and the composition may really crystallise or unmix.", "remarks": ["Some of these results are doubtful; see the notes after them."], "cells": 6, "density": {"method": "It's an input.", "g_per_cm3": 2.19}, "pressure": {"method": "The static pressure at that density, in r²SCAN+rVV10 by our DFT code.", "known_error": "It was within 1.5 GPa of VASP's in 19 films. It depends on the quench, and isn't a prediction of a deposited film's stress.", "gpa": 2.9}, "thermal_conductivity": {"method": "Calculated by the harmonic theory of Allen and Feldman, in r²SCAN+rVV10 without spin, by our plane-wave PAW DFT code. That relaxed each cell's atoms again at its volume, to 0.003 eV/Å, and found its force constants by perturbation theory, at 500 eV and the k-point (¼, ¼, ¼). They were interpolated to 4×4×4 wavevectors, with the long-ranged forces of the Born charges. A mode's diffusivity sums its couplings to the others by the heat flux, and we gave that sum's delta function a Gaussian's standard deviation of 1.7 to 1.8 meV, which is four spacings of the lower half of the modes. The modes have Bose–Einstein statistics, and the structure is frozen at every temperature. Anharmonicity, the long free paths of sound waves, any electrons' heat and a film's interfaces are left out.", "known_error": "It failed its check, and can read far too low. For 17 films of silicon nitride, silicon and carbon at room temperature, it gave a median 0.7 of the measured value, and 0.4 to 1.0 for eight in ten. It told them apart no better than one constant does. Hydrogenated silicon came out at a third of the measured value, and a bulk diamond-like carbon at under a tenth. Three carbon films read 0.8 to 1.5 at room temperature, and 0.4 to 0.9 at 100 K.", "numerical_tests": "In tests on ten networks' cells, more k-points moved the value at 300 K by 1% or less, and the Born charges' forces by up to 3%. Twice the atoms raised silicon's by 11%. VASP's force constants, with our own sum, agreed within about 1% in one cell.", "at_300_k_w_per_m_k": 0.733, "its_standard_error_over_the_cells": 0.005, "by_cell_at_300_k_w_per_m_k": {"1": 0.725, "2": 0.715, "3": 0.748, "4": 0.738, "5": 0.746, "6": 0.725}, "thermal_diffusivity_at_300_k_mm2_per_s": 0.386, "by_temperature_w_per_m_k": {"100 K": 0.324, "150 K": 0.469, "200 K": 0.577, "250 K": 0.663, "300 K": 0.733, "400 K": 0.835, "500 K": 0.901, "600 K": 0.945}}, "minimum_thermal_conductivity": {"method": "Cahill and Pohl's formula, for comparison, with the speeds of sound from Voigt's averages of VASP's r²SCAN+rVV10 elastic constants. For those a learned potential proposed how the ions follow a strain.", "known_error": "For 17 films, the value at 300 K was a median 0.75 of the measured one, and 0.55 to 1.5 for eight in ten. It told them apart no better than one constant does.", "longitudinal_and_transverse_speeds_km_per_s": [7.14, 4.0], "at_300_k_w_per_m_k": 1.4, "at_high_temperature_w_per_m_k": 1.8}, "thermodynamics": {"method": "Our harmonic sums over the same r²SCAN+rVV10 modes of our DFT code, at constant volume.", "known_error": "They weren't checked against measurements. They leave out anharmonicity, expansion, the glass transition and the configurational entropy.", "heat_capacity_j_per_g_k": {"100 K": 0.244, "150 K": 0.412, "200 K": 0.575, "250 K": 0.729, "300 K": 0.868, "400 K": 1.09, "500 K": 1.25, "600 K": 1.37}, "vibrational_entropy_at_300_k_j_per_k_and_mole_of_atoms": 9.13, "zero_point_energy_mev_per_atom": 162.0}, "vibrations": {"method": "Our sums over the same harmonic r²SCAN+rVV10 modes and Allen–Feldman diffusivities of our DFT code, with the cells pooled. A participation ratio is 1 where all atoms share a mode's energy equally.", "known_error": "They weren't checked against measurements. In four cells of various glasses, VASP's wavenumbers agreed within about 5 cm⁻¹ (root mean square). So small a cell describes the lowest band poorly, and overstates a localised mode's participation ratio.", "columns": ["per cent of the modes", "their mean diffusivity in mm²/s", "per cent of the conductivity at 300 K", "their mean participation ratio at Γ", "per cent of the infrared intensity at Γ, by the Born charges of every cell"], "by_wavenumber_per_cm": {"0 to 200": [9.8, 0.708, 38.4, 0.26, 0.4], "200 to 400": [17.6, 0.437, 37.4, 0.34, 2.4], "400 to 600": [12.3, 0.261, 11.8, 0.27, 5.8], "600 to 800": [14.0, 0.134, 4.6, 0.2, 19.2], "800 to 1000": [22.4, 0.196, 6.4, 0.26, 49.1], "1000 to 1200": [9.6, 0.155, 1.4, 0.14, 9.5], "1200 to 1400": [0.8, 0.018, 0.0, 0.02, 0.7], "1400 to 1600": [0.2, 0.0, 0.0, 0.02, 0.1], "1800 to 2000": [0.1, 0.004, 0.0, 0.01, 0.4], "2000 to 2200": [1.4, 0.006, 0.0, 0.01, 2.0], "2200 to 2400": [9.5, 0.009, 0.0, 0.02, 7.4], "2400 to 2600": [0.3, 0.0, 0.0, 0.01, 0.1], "2800 to 3000": [0.1, 0.006, 0.0, 0.01, 0.4], "3000 to 3200": [0.1, 0.003, 0.0, 0.01, 0.4], "3200 to 3400": [0.3, 0.002, 0.0, 0.01, 0.6], "3400 to 3600": [1.6, 0.001, 0.0, 0.01, 1.5]}}, "dielectric_response": {"method": "Perturbation theory in r²SCAN+rVV10 by our DFT code, on a shifted 2×2×2 mesh, with the ions' part from the harmonic modes at Γ. One soft mode can dominate that part in a cell, so these are medians over every cell.", "known_error": "These weren't checked against measurements, and defect levels in a quenched cell's gap can inflate them. In 16 cells the electronic constant was a median 7% above that of a method in VASP, and the static one 11%.", "electronic_dielectric_constant": 3.62, "static_dielectric_constant": 6.21, "mean_born_charges_e": {"H": -0.32, "N": -2.3, "Si": 2.72}}, "notes_on_the_results": {"remarks": ["The cells together hold free molecules, which a real film might lose: 1 H4Si."]}, "run_times": ["r²SCAN+rVV10 relaxation, perturbation theory with a field and Allen–Feldman sums in our DFT code, 6 runs (140 atoms): 865 to 1,035 s each on 16 vCPUs (AMD EPYC)."]}